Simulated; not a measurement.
{"formula": "Y6BSe5", "space_group": "C2/m", "property": "Bader charges", "method": {"name": "r²SCAN, with Bader's analysis of the density", "program": "our DFT code", "known_error": "In our tests on over 100 crystals, our DFT code's and VASP's mean charges of an element differed by 0.01 e in the median, and by about 0.3 e at most, in perchlorates, where our DFT code's match a calculation with all the electrons."}, "notes": ["A Bader charge is not an oxidation state: in a salt it's usually smaller, and in an alloy it also counts how the atoms share the space.", "Our own script averages the atoms' charges, and gives any maximum of the density on a bond between two like atoms of a non-metal or metalloid to those atoms.", "Electrons between the atoms, as in an electride, count as an atom's unless the density has a maximum there."], "values": {"mean_charges_e": {"Y": 1.72, "B": -2.58, "Se": -1.55}, "mean_basin_volumes_Å3": {"Y": 16.0, "B": 26.2, "Se": 31.8}}, "structure": {"cell": {"a": 7.029, "b": 12.119, "c": 7.002, "beta": 109.48}, "sites": [["Y", "4i", 0.2236, 0, 0.7685], ["Y", "8j", 0.2268, 0.1513, 0.2287], ["B", "2a", 0, 0, 0], ["Se", "2d", 0, 0.5, 0.5], ["Se", "4g", 0, 0.3344, 0], ["Se", "4h", 0, 0.1742, 0.5]], "relaxed_in": "r²SCAN", "starting_structure": "a calculated one from the Alexandria database"}, "ground_state": {"method": "r²SCAN", "program": "our DFT code", "energy_above_hull_meV_per_atom": 0, "magnetic_order": "none"}, "run_times": {"this_property": ["Our DFT code, r²SCAN single point with Bader charges (12 atoms, 288 k-points): 19 s on 16 vCPUs (AMD EPYC)."]}}